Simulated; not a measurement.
{"formula": "Sr2Pd2In", "space_group": "C2/c", "property": "vacancy", "of": {"defect": "Sr vacancy", "charge": 0}, "method": {"name": "r²SCAN supercell, relaxed in a fixed cell", "program": "dft", "known_error": "In 25 pure metals the vacancy's energy was 0.3 eV from the measured one on average and up to 1.1 eV off; no alloy or metallic compound was checked, and of magnetic compounds only two oxides, whose O vacancies were 0.3 and 0.9 eV too high."}, "notes": ["It is in a supercell of 60 atoms that repeats every 10.5 Å.", "In the compound the chemical potential of Sr is at most its element's, and wherever it is lower, the vacancy costs less by as much."], "caution": "The crystal's structure or ground state is in some doubt; see the notes after the results.", "structure": {"cell": {"a": 10.469, "b": 6.052, "c": 8.35, "beta": 103.7}, "sites": [["Sr", "8f", 0.1484, 0.1409, 0.1474], ["Pd", "8f", 0.1338, 0.3634, 0.503], ["In", "4e", 0, 0.6332, 0.25]], "relaxed_in": "r²SCAN", "starting_structure": "a measured one from the Crystallography Open Database"}, "values": {"formation_energy_with_its_atom_put_in_its_element_eV": 2.32, "the_same_with_no_atom_moved_eV": 2.59, "element_as": "fcc Sr (space group Fm-3m, ferromagnetic in r²SCAN, unlike the real metal; the moments lower that metal by about 8 meV per Sr atom)", "change_of_net_moment_muB": 0.0}, "ground_state": {"method": "r²SCAN", "program": "dft", "energy_above_hull_meV_per_atom": 0, "magnetic_order": "none"}, "notes_on_the_results": {"notes": ["Relaxing moves the nearest atoms: 6 Pd by 0.06 Å outwards on average; 4 In by between 0.03 Å inwards and 0.07 Å outwards; 3 Sr by 0.15 to 0.29 Å inwards.", "A learned potential (PET-OMat) gave DFT its first guess, and found no other low minimum by pushing the atoms around this vacancy.", "The remaining notes are on the crystal's structure and ground state.", "Learned potentials relaxed some other structures of this formula and put them higher, and DFT didn't calculate them, so one may still be lower."]}, "run_times": {"this_property": ["The learned potential PET-OMat, relaxations of a supercell with a vacancy (59 atoms, 1 defect position): 33 s on 16 vCPUs (AMD EPYC).", "r²SCAN relaxation in a fixed cell, 2 runs (12 k-points, 4 steps): 43 s (59 atoms) and 71 s (60 atoms) on 16 vCPUs.", "r²SCAN single point, 5 runs: from 23 s (59 atoms, 12 k-points) to 8.5 min (59 atoms, 96 k-points) on 16 vCPUs, summing to 14 min.", "r²SCAN single point (10 atoms, 72 k-points): 14 s on 4 vCPUs (Intel Xeon).", "Together these used 4.4 vCPU-hours.", "Its runs, timed or not, include those on the perfect crystal, but not any shared ones behind its element's energy."]}}